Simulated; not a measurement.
{"formula": "Ti5Zn2Sn", "space_group": "I4/mmm", "property": "relaxed structure and formation energy", "method": {"name": "r²SCAN", "program": "dft", "known_error": "On alloys and other crystals with few anions or none in our tests, it missed measured formation enthalpies by 0.05 eV per atom and volumes by 1.5% on average. Its competing phases and elements may have used any of our builds. Put on one zero, their energies agreed within 0.13 meV per atom in nine of ten, but about one magnetic run in fifty ended in another state."}, "notes": ["The values with spin–orbit coupling rest on a further run, with no atom moved and the spins started along c. All the others leave it out.", "The hull is built from a list of measured and predicted phases of these elements, in the same method. Most of those were relaxed by a learned potential and then loosely by DFT, which in a few left the potential's cell as it was.", "In our tests the cohesive energies of 22 transition metals missed by 0.4 eV per atom on average, and a compound carries its elements' errors in proportion.", "The states at the Fermi level are averaged over about 0.1 eV.", "A label such as Ti1 counts that element's sites, in the structure's order.", "The formation energy is relative to ω-Ti (lower in r²SCAN than its usual form), hcp Zn and grey Sn.", "Our list of phases has no other structure of this formula, so none was compared.", "r²SCAN puts grey tin, the reference for Sn, about 0.1 eV per atom too far below white tin, the metal (against the real difference in Mehl et al., arXiv:2010.07168). So a metal's formation energy can be about 0.1 eV too high for each Sn atom, as our fit to measured intermetallics also finds, with a wide scatter. That changes its energy above the hull only where elemental Sn is a competing phase.", "r²SCAN can give a metal moments that are too large, or that the real one lacks, and can choose the wrong order."], "caution": "Some of these results are doubtful; see the notes after them.", "structure": {"cell": {"a": 4.043, "c": 16.431}, "sites": [["Ti", "2a", 0, 0, 0], ["Ti", "8g", 0, 0.5, 0.1342], ["Zn", "4e", 0, 0, 0.2498], ["Sn", "2b", 0, 0, 0.5]], "relaxed_in": "r²SCAN", "before_relaxation": {"source": "a calculated one from the Alexandria database", "space_group": "I4/mmm", "cell": {"a": 4.043, "c": 16.439}, "sites": [["Ti", "2a", 0, 0, 0], ["Ti", "8g", 0, 0.5, 0.1314], ["Zn", "4e", 0, 0, 0.2501], ["Sn", "2b", 0, 0, 0.5]]}}, "values": {"formation_energy_eV_per_atom": -0.278, "energy_above_hull_meV_per_atom": 25, "cohesive_energy_eV_per_atom": 3.98, "band_gap_eV": 0.0, "states_at_fermi_level_per_eV_per_atom": 0.64, "unenhanced_sommerfeld_coefficient_mJ_per_K2_per_mol_of_atoms": 1.51, "density_g_per_cm3": 6.04, "volume_Å3_per_atom": 16.79, "magnetic_order": "ferrimagnetic", "kind_of_order_is_decided_in_this_method": false, "net_moment_μB_per_formula_unit": 2.63, "formation_energy_with_spin_orbit_eV_per_atom": -0.278, "band_gap_with_spin_orbit_eV": 0.0, "states_at_fermi_level_with_spin_orbit_per_eV_per_atom": 0.64, "dimensions_of_bonding": 3, "is_polar": false, "nearest_neighbours_Å": {"Ti–Zn": 2.77, "Ti–Sn": 2.86}, "neighbours": {"Ti1": "4 Sn at 2.86 Å and 8 Ti at 2.99 Å [cuboctahedron]", "Ti2": "4 Zn (2 at 2.77 and 2 at 2.78 Å), 6 Ti (4 at 2.86 and 2 at 2.99 Å) and 2 Sn at 2.99 Å [cuboctahedron]", "Zn": "8 Ti (4 at 2.77 and 4 at 2.78 Å) and 4 Zn at 2.86 Å [cuboctahedron]", "Sn": "12 Ti (4 at 2.86 and 8 at 2.99 Å) [cuboctahedron]"}, "lowest_mixture_of_other_formulas": [{"formula": "TiZn", "space_group": "P4/mmm", "share_of_atoms": 0.5, "formation_energy_eV_per_atom": -0.263, "structure_is_by_analogy": true}, {"formula": "Ti3Sn", "space_group": "Pm-3n", "share_of_atoms": 0.5, "formation_energy_eV_per_atom": -0.344, "structure_is_by_analogy": true}], "energy_above_that_mixture_meV_per_atom": 25}, "notes_on_the_results": {"notes": ["DFT reaches this structure both by itself and after a learned potential has taken the relaxation's first steps. No distortion of lower symmetry was looked for, except any that an order of spins or orbitals brings, so the crystal may be unstable against one.", "The magnetic order is undecided, since the lowest states are too close to rank with confidence."]}, "run_times": {"relaxation_and_ground_state": ["The learned potential PET-MAD, first guess at the structure, which DFT may not use (8 atoms): 13 s on 4 vCPUs (Intel Xeon).", "r²SCAN single point, 2 runs (8 atoms, 64 k-points, spin-polarised): 12 to 18 s each on 4 vCPUs (AMD EPYC).", "r²SCAN relaxation, 3 runs (spin-polarised): from 10 s (8 atoms, 400 k-points, 2 steps) to 21 s (8 atoms, 400 k-points, 8 steps) on 16 vCPUs (AMD EPYC), summing to 47 s.", "r²SCAN relaxation (8 atoms, 100 k-points, spin-polarised, 4 steps): 19 s on 4 vCPUs (AMD EPYC).", "r²SCAN single point, 11 runs (8 atoms): from 6 s (400 k-points, light settings) to 47 s (400 k-points, spin-polarised, light settings) on 4 vCPUs (AMD EPYC), summing to 4.7 min.", "r²SCAN single point, 7 runs (16 atoms, spin-polarised): from 7 s (196 k-points, light settings) to 24 s (392 k-points) on 16 vCPUs (AMD EPYC), summing to 97 s.", "r²SCAN single point with band energies (8 atoms, 784 k-points, bands at 157 k-points, spin-polarised): 17 s on 16 vCPUs (AMD EPYC).", "r²SCAN single point with density of states (8 atoms, 147 k-points, 1,176-point k-mesh for the density of states, spin-polarised): 12 s on 16 vCPUs (AMD EPYC).", "r²SCAN+SOC single point with density of states (8 atoms, 147 k-points, 1,176-point k-mesh for the density of states): 23 s on 16 vCPUs (AMD EPYC).", "Together these used 75 vCPU-minutes."]}}